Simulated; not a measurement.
{"formula": "SrCuAu4Al2", "space_group": "R-3m", "property": "plasma frequency and Fermi velocity", "method": {"name": "r²SCAN", "program": "The DFT code and BoltzTraP2 26.3.1", "known_error": "In our tests on 28 metals, its plasma frequencies missed the measured ones by 13% in the median and were mostly too high, most of all in the magnets Fe and FeSn, at 1.7 and 2.6 times the measured."}, "notes": ["BoltzTraP2 interpolated the bands from 438 irreducible k-points. The sums over the Fermi surface are at 300 K, without spin–orbit coupling. The plasma frequency is Drude's, unscreened. All electrons are taken to have one mean free path λ, which isn't calculated. Correlations that make electrons heavier are left out."], "values": {"plasma_frequency_eV": 5.64, "rms_fermi_velocity_1e5_m_per_s": 8.31, "resistivity_times_mean_free_path_1e-16_ohm_m2": 13.8, "lowest_plasma_frequency_eV": 2.88, "highest_plasma_frequency_eV": 6.61, "resistivity_times_mean_free_path_along_best_axis_1e-16_ohm_m2": 10.6, "resistivity_times_mean_free_path_along_worst_axis_1e-16_ohm_m2": 36.2}, "structure": {"cell": {"a": 4.361, "c": 28.256}, "sites": [["Sr", "3a", 0, 0, 0], ["Cu", "3b", 0, 0, 0.5], ["Au", "6c", 0, 0, 0.1362], ["Au", "6c", 0, 0, 0.4066], ["Al", "6c", 0, 0, 0.2342]], "relaxed_in": "r²SCAN", "starting_structure": "a calculated one from the Alexandria database"}, "ground_state": {"method": "r²SCAN", "program": "dft", "energy_above_hull_meV_per_atom": 89, "magnetic_order": "none"}, "notes_on_the_results": {"notes": ["The plasma frequency is 6.61 eV in the ab plane and 2.88 along c, with a root mean square of 5.64. On their own k-mesh, these sums have 0.34 states per eV and atom at the Fermi level.", "The resistivity times λ is 10.6 × 10⁻¹⁶ Ω m² in the ab plane and 36.2 along c, with a harmonic mean of 13.8."]}, "run_times": {"this_property": ["r²SCAN single point with band energies (8 atoms, 392 k-points, bands at 66 k-points): 27 s on 4 vCPUs (Intel Xeon).", "r²SCAN single point with band energies, 4 runs (8 atoms, 392 k-points): from 7 s (bands at 438 k-points) to 14 s (bands at 144 k-points) on 16 vCPUs, summing to 42 s.", "BoltzTraP2, band interpolation and Boltzmann transport, 3 runs (8 atoms, 6 bands): from 12 s (66 irreducible k-points) to 13 s (144 irreducible k-points) on 4 vCPUs (AMD EPYC), summing to 37 s.", "Together these used 15 vCPU-minutes."]}}